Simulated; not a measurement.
{"formula": "Sr2Pt3AuSb4", "space_group": "P-4m2", "property": "relaxed structure and formation energy", "method": {"name": "r²SCAN", "program": "our DFT code", "known_error": "On compounds other than oxides and halides in our tests, it missed measured formation enthalpies by 0.06 eV per atom and volumes by 1.6% on average. Its competing phases and elements may have used any of our builds. Put on one zero, their energies agreed within 0.13 meV per atom in nine of ten, but about one magnetic run in fifty ended in another state."}, "notes": ["A learned potential took the relaxation's first steps, and DFT finished it. No distortion of lower symmetry was looked for, except any that an order of spins or orbitals brings, so the crystal may be unstable against one.", "The values with spin–orbit coupling rest on a further run, with no atom moved. All the others leave it out. In our tests on six compounds, our DFT code and VASP differed by 0.01 eV per atom on average in the coupling's effect on the formation energy.", "The hull is built from a list of measured and predicted phases of these elements, in the same method. Most of those were relaxed by a learned potential and then loosely by DFT, which in a few left the potential's cell as it was.", "In our tests the cohesive energies of 22 transition metals missed by 0.4 eV per atom on average, and a compound carries its elements' errors in proportion.", "The states at the Fermi level are averaged over about 0.1 eV.", "A label such as Pt1 counts that element's sites, in the structure's order.", "The formation energy is relative to fcc Sr (ferromagnetic in r²SCAN, unlike the real metal; the moments lower that metal by about 8 meV per Sr atom), fcc Pt, fcc Au and rhombohedral Sb.", "Our list of phases has no other structure of this formula, so none was compared."], "structure": {"cell": {"a": 4.716, "c": 10.734}, "sites": [["Sr", "2g", 0, 0.5, 0.2417], ["Pt", "1a", 0, 0, 0], ["Pt", "2g", 0, 0.5, 0.621], ["Au", "1b", 0.5, 0.5, 0], ["Sb", "1c", 0.5, 0.5, 0.5], ["Sb", "1d", 0, 0, 0.5], ["Sb", "2g", 0, 0.5, 0.8662]], "relaxed_in": "r²SCAN", "before_relaxation": {"source": "a calculated one from the Alexandria database", "space_group": "P-4m2", "cell": {"a": 4.783, "c": 10.698}, "sites": [["Sr", "2g", 0, 0.5, 0.2407], ["Pt", "1a", 0, 0, 0], ["Pt", "2g", 0, 0.5, 0.6212], ["Au", "1b", 0.5, 0.5, 0], ["Sb", "1c", 0.5, 0.5, 0.5], ["Sb", "1d", 0, 0, 0.5], ["Sb", "2g", 0, 0.5, 0.8677]]}}, "values": {"formation_energy_eV_per_atom": -0.796, "energy_above_hull_meV_per_atom": 37, "cohesive_energy_eV_per_atom": 4.22, "band_gap_eV": 0.0, "states_at_fermi_level_per_eV_per_atom": 0.35, "unenhanced_sommerfeld_coefficient_mJ_per_K2_per_mol_of_atoms": 0.82, "density_g_per_cm3": 10.05, "volume_Å3_per_atom": 23.87, "magnetic_order": "none", "formation_energy_with_spin_orbit_eV_per_atom": -0.774, "band_gap_with_spin_orbit_eV": 0.0, "states_at_fermi_level_with_spin_orbit_per_eV_per_atom": 0.35, "dimensions_of_bonding": 3, "is_polar": false, "nearest_neighbours_Å": {"Pt–Sb": 2.63, "Au–Sb": 2.76, "Sr–Pt": 3.51}, "neighbours": {"Sr": "6 Pt (2 at 3.51 and 4 at 3.65 Å), 2 Au at 3.51 Å and 8 Sb (4 at 3.53 and 4 at 3.64 Å) [1 more Sb at 4.03 Å]", "Pt1": "4 Sb at 2.76 Å, 4 Au at 3.33 Å and 4 Sr at 3.51 Å", "Pt2": "5 Sb (1 at 2.63 and 4 at 2.69 Å) and 4 Sr at 3.65 Å", "Au": "4 Sb at 2.76 Å, 4 Pt at 3.33 Å and 4 Sr at 3.51 Å", "Sb1 and Sb2": "4 Pt at 2.69 Å, 4 Sb at 3.33 Å and 4 Sr at 3.64 Å", "Sb3": "3 Pt (1 at 2.63 and 2 at 2.76 Å), 2 Au at 2.76 Å and 4 Sr at 3.53 Å [1 more Sr at 4.03 Å]"}, "lowest_mixture_of_other_formulas": [{"formula": "SrPt4Sb6", "space_group": "C2/c", "share_of_atoms": 0.478, "formation_energy_eV_per_atom": -0.691, "structure_is_by_analogy": true}, {"formula": "SrPtSb", "space_group": "I4_1md", "share_of_atoms": 0.378, "formation_energy_eV_per_atom": -1.09, "structure_is_from": "Alexandria"}, {"formula": "SrAu5", "space_group": "P6/mmm", "share_of_atoms": 0.104, "formation_energy_eV_per_atom": -0.482, "structure_is_from": "the Materials Project"}, {"formula": "SrAuSb", "space_group": "P6_3/mmc", "share_of_atoms": 0.039, "formation_energy_eV_per_atom": -1.019}], "energy_above_that_mixture_meV_per_atom": 37}, "notes_on_the_results": {"notes": ["No lower state came from starting with parallel spins."]}, "run_times": {"relaxation_and_ground_state": ["The learned potential PET-MAD, first guess at the structure, which DFT may not use (10 atoms): 8 s on 4 vCPUs (AMD EPYC).", "Our DFT code, r²SCAN single point, 5 runs (10 atoms): from 15 s (128 k-points, light settings) to 30 s (384 k-points) on 4 vCPUs (AMD EPYC), summing to 1.8 min.", "Our DFT code, r²SCAN relaxation (10 atoms, 192 k-points, 5 steps): 12 s on 16 vCPUs (AMD EPYC).", "Our DFT code, r²SCAN single point with band energies (10 atoms, 196 k-points, bands at 111 k-points): 17 s on 16 vCPUs (AMD EPYC).", "Our DFT code, r²SCAN single point with density of states (10 atoms, 72 k-points, 576-point k-mesh for the density of states): 23 s on 4 vCPUs (AMD EPYC).", "Our DFT code, r²SCAN+SOC single point with density of states (10 atoms, 72 k-points, 576-point k-mesh for the density of states): 41 s on 16 vCPUs (AMD EPYC).", "Together these used 28 vCPU-minutes."]}}